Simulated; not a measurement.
{"formula": "SrSe4Br6", "space_group": "P-1", "property": "relaxed structure and formation energy", "method": {"name": "r²SCAN+rVV10", "program": "dft"}, "notes": ["The hull is built from a list of measured and predicted phases of these elements, in the same method. Most of those were relaxed by a learned potential and then loosely by DFT, which in a few left the potential's cell as it was.", "A label such as Se1 counts that element's sites, in the structure's order.", "The formation energy is relative to fcc Sr (ferromagnetic in r²SCAN+rVV10, unlike the real metal; the moments lower that metal by about 8 meV per Sr atom), trigonal Se and solid Br₂.", "Our list of phases has no other structure of this formula, so none was compared.", "The gap of a halide in r²SCAN+rVV10 is typically 25 to 35% too narrow, by our tests."], "caution": "Some of these results are doubtful; see the notes after them.", "structure": {"cell": {"a": 6.532, "b": 7.233, "c": 8.259, "alpha": 80.35, "beta": 63.31, "gamma": 86.07}, "sites": [["Sr", "1a", 0, 0, 0], ["Se", "2i", 0.0944, 0.5468, 0.6539], ["Se", "2i", 0.2251, 0.6182, 0.3144], ["Br", "2i", 0.1156, 0.1456, 0.278], ["Br", "2i", 0.2923, 0.6627, 0.9518], ["Br", "2i", 0.3697, 0.2292, 0.6374]], "relaxed_in": "r²SCAN+rVV10", "before_relaxation": {"source": "a calculated one from the Alexandria database", "space_group": "P-1", "cell": {"a": 6.626, "b": 7.811, "c": 8.375, "alpha": 80.77, "beta": 67.67, "gamma": 89.03}, "sites": [["Sr", "1a", 0, 0, 0], ["Se", "2i", 0.0991, 0.5319, 0.6672], ["Se", "2i", 0.2219, 0.6122, 0.3205], ["Br", "2i", 0.0539, 0.1645, 0.2971], ["Br", "2i", 0.3328, 0.7187, 0.9827], ["Br", "2i", 0.3411, 0.2398, 0.6709]]}}, "values": {"formation_energy_eV_per_atom": -0.671, "energy_above_hull_meV_per_atom": 60, "cohesive_energy_eV_per_atom": 2.64, "band_gap_eV": 1.75, "gap_is_direct": false, "least_direct_gap_eV": 1.83, "density_g_per_cm3": 4.27, "volume_Å3_per_atom": 31.24, "magnetic_order": "none", "dimensions_of_bonding": 3, "is_polar": false, "nearest_neighbours_Å": {"Se–Se": 2.37, "Se–Br": 2.54, "Sr–Br": 2.96}, "neighbours": {"Sr": "6 Br (2 at 2.96, 2 at 3.07 and 2 at 3.15 Å) [SrBr₆ octahedron, angles 81 to 99°]", "Se1": "2 Se at 2.37 and 2.51 Å and 2 Br at 2.54 and 2.80 Å", "Se2": "2 Se at 2.37 and 2.51 Å (90° apart) and 2 Br at 2.79 and 3.14 Å", "Br1": "1 Se at 2.54 Å and 1 Sr at 3.07 Å", "Br2": "1 Se at 2.79 Å and 1 Sr at 2.96 Å", "Br3": "2 Se at 2.80 and 3.14 Å and 1 Sr at 3.15 Å"}, "lowest_mixture_of_other_formulas": [{"formula": "SeBr4", "space_group": "C2/c", "share_of_atoms": 0.455, "formation_energy_eV_per_atom": -0.154, "structure_is_by_analogy": true}, {"formula": "SrBr2", "space_group": "P4/n", "share_of_atoms": 0.273, "formation_energy_eV_per_atom": -2.424, "structure_is_from": "the Materials Project"}, {"formula": "Se", "share_of_atoms": 0.273}], "energy_above_that_mixture_meV_per_atom": 60}, "notes_on_the_results": {"notes": ["DFT reaches this structure both by itself and after a learned potential has taken the relaxation's first steps. No distortion of lower symmetry was looked for, except any that an order of spins or orbitals brings, so the crystal may be unstable against one.", "The crystal's relaxation moved far from the starting structure.", "No moments survive from a start with parallel spins.", "The band gap is indirect, from a point near k = (0.1, 0.14, 0.23) to a point near k = (0.33, −0.11, 0.42). The least direct gap lies at a point near k = (0.38, −0.11, 0.27). Here k is in the reciprocal axes of the conventional cell."], "on_the_method": {"known_error": "On compounds with a large volume per atom in our tests, it missed measured formation enthalpies by 0.06 eV per atom and volumes by 1.7% on average. Its competing phases and elements may have used any of our builds. Put on one zero, their energies agreed within 0.13 meV per atom in nine of ten, but about one magnetic run in fifty ended in another state."}}, "run_times": {"relaxation_and_ground_state": ["The learned potential PET-MAD, first guess at the structure, which DFT may not use (11 atoms): 10 s on 4 vCPUs (AMD EPYC).", "r²SCAN+rVV10 single point, 2 runs (11 atoms, 36 k-points, spin-polarised): 9 to 10 s each on 16 vCPUs (Intel Xeon).", "r²SCAN+rVV10 relaxation, 4 runs (11 atoms): from 9 s (18 k-points, 7 steps) to 28 s (36 k-points, 14 steps) on 16 vCPUs (Intel Xeon), summing to 74 s.", "r²SCAN+rVV10 single point with band energies, 3 runs (11 atoms, 36 k-points): from 5 s (bands at 30 k-points) to 8 s (bands at 141 k-points) on 16 vCPUs (Intel Xeon), summing to 20 s.", "Together these used 31 vCPU-minutes."]}}